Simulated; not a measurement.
{"material": "amorphous SiO₂/largely crystalline HfO₂ with an oxide layer of 75% Y and 25% Sc", "family": "dipole layers between amorphous silica and largely crystalline hafnia", "design": {"dopant": "Y", "codopant": "Sc", "share": 25}, "added_cations_1e14_per_cm2": {"Sc": 1.81, "Y": 5.44}, "method": "Learned potentials made this structure. NEP89 quenched the two films, and PET-MAD relaxed them, and then, with every mass set to 25 u, melted the middle of the stack at 5000 K, held it at 3200 K for 4.5 ps, cooled it to 1400 K in 9 ps and then to 100 K, and relaxed it. r²SCAN at 500 eV (PAW, Γ point, dipole correction) then relaxed it for up to 12 steps, towards 0.12 eV/Å. Atoms tagged 0 stayed where the potentials put them, and those tagged 2 moved as one body. The undoped stacks' and crystalline oxides' values were calculated beforehand in the DFT code, with the same PAW files. A threshold shift is the vacuum step of a blank, which is the same stack with a layer of HfO₂, less this stack's.", "check_against_measurements": "This method missed its check: for six elements, differences between mean shifts were 0.32 V off, where 0.25 was allowed and predicting no change gives 0.44. That supports a large change's direction, and not its size. The other quantities are unchecked. Measured with Sc alone, in other stacks: −0.05 V for a whole film of its oxide, with fixed charge taken out (Adachi et al., ECS Transactions 11(4), 157, 2007). Measured with Y alone, in other stacks: −0.14 V for 0.1 nm of its oxide, and −0.22 V for 0.7 nm (Zheng et al., IEEE Transactions on Electron Devices, 2022).", "limits": "There is no silicon channel, gate metal or fixed charge, and the layer was put at the interface by hand. The potentials have no explicit long-range electrostatics. PET-MAD's energies favour large dipoles more than r²SCAN's do, so it probably exaggerates differences between layers. The slab's free faces can set its gap. The melt's height is fixed by an assumed volume for each oxide, which the added thickness mostly repeats.", "note": "This is one small glass. Its step scatters from glass to glass by 0.6 to 1.2 V, depending on the layer, so only the mean of many is a prediction. A state's shares are as the DFT code divides it among the atoms, and another division would give other shares.", "zero_of_the_shifts": "The blank only adds HfO₂ to HfO₂, which should shift nothing, yet its vacuum step lies 0.26 ± 0.05 V from that of the stack with no layer, for an unknown cause. So the zero of these shifts is unsure by about that much, and those from the blank were mostly more negative than the measured ones.", "threshold_shift_of_all_cells_V": {"mean": -0.371, "standard_error": 0.071, "cells": 128, "mean_from_the_stack_with_no_layer": -0.106}, "r2SCAN": {"vacuum_step_hafnia_less_silica_eV": -1.059, "slab_gap_eV": 3.905, "highest_filled_state_shares": {"O": 0.94, "Si": 0.0, "Hf": 0.04, "Y": 0.02, "Sc": 0.0}, "lowest_empty_state_shares": {"O": 0.39, "Si": 0.0, "Hf": 0.6, "Y": 0.01, "Sc": 0.0}, "threshold_shift_V": -0.218, "largest_force_left_eV_per_angstrom": 0.689, "dopants": {"Sc": {"effective_coordination_number": 4.26, "oxygen_bond_angstrom": 2.063, "share_of_its_oxygens_on_Si": 0.62, "share_of_its_oxygens_on_Hf": 0.62}, "Y": {"effective_coordination_number": 5.04, "oxygen_bond_angstrom": 2.283, "share_of_its_oxygens_on_Si": 0.32, "share_of_its_oxygens_on_Hf": 0.81}}, "Si_O_Si_bridges": 41, "oxygens_on_one_Si": 15, "O_O_bonds": 0}, "structure_from_the_learned_potentials": {"cell_angstrom": [10.5, 10.5, 29.0], "elements": "O O O O O O Si O Si Si Si O O O O O Si Si Si O O O O O O Si Si Si O O O Si O O O O Si O O O O Si O O O O Si Si O O Si Si O O Si O O O O O Si Si Si Si O O O Si O O O Si O O Hf O O Hf Hf Hf O O O Hf O O O O Hf O O O Hf O O Hf O O O O Hf O Hf O O Hf O O O O O O Hf Hf Hf O Hf Hf O O O Hf Hf O Hf O O O Hf O Hf O O O O O O O O Hf Hf O O Hf Y O Sc Y O Y O O O O O Y Y O Y O Sc O O O", "tags": "01000110010010111010110110011101111010000110111101110000110000011010101022221112112112212212212122211122122221112211111112221112121121212122221111111111111111111111", "positions_angstrom": [[2.609, 7.785, 8.224], [7.624, 4.751, 11.004], [5.663, 5.964, 8.441], [4.306, 8.141, 6.276], [8.296, 1.01, 6.112], [6.2, 5.221, 13.016], [8.059, 0.956, 11.991], [8.242, 5.737, 7.436], [5.286, 4.387, 8.375], [8.835, 1.897, 14.785], [10.488, 8.053, 6.39], [6.395, 3.799, 7.365], [5.771, 4.152, 17.572], [2.153, 3.563, 5.656], [5.615, 3.638, 9.78], [0.962, 8.185, 10.469], [6.352, 9.166, 11.73], [8.825, 5.439, 5.95], [1.377, 8.57, 8.934], [3.838, 4.085, 7.713], [4.318, 0.95, 9.918], [0.917, 4.843, 10.025], [0.274, 1.742, 5.946], [8.153, 2.699, 9.313], [5.262, 4.263, 15.16], [6.728, 1.001, 6.443], [0.624, 3.317, 6.19], [4.636, 3.592, 16.516], [8.023, 6.91, 9.585], [8.95, 0.554, 10.681], [6.477, 1.127, 8.07], [5.603, 0.263, 9.199], [7.36, 2.188, 15.44], [6.472, 9.898, 10.262], [4.916, 9.58, 12.361], [6.797, 8.0, 7.46], [1.048, 3.424, 9.301], [1.538, 8.068, 5.872], [9.853, 0.628, 8.14], [2.889, 5.972, 6.2], [6.051, 10.086, 6.019], [2.607, 6.464, 13.655], [1.898, 10.155, 8.993], [4.785, 4.361, 5.296], [2.325, 0.428, 11.441], [2.336, 2.377, 9.385], [2.66, 0.854, 9.884], [9.322, 1.536, 9.441], [9.567, 6.902, 5.652], [0.014, 2.409, 10.026], [4.911, 4.334, 13.548], [7.275, 6.033, 12.076], [9.976, 4.324, 5.62], [4.895, 9.647, 8.34], [7.15, 6.618, 8.253], [6.222, 2.207, 5.459], [2.92, 7.034, 15.194], [1.073, 6.264, 13.193], [7.487, 4.775, 5.187], [0.604, 3.731, 7.744], [3.409, 4.463, 6.179], [5.507, 8.925, 7.022], [6.265, 3.812, 5.745], [7.091, 3.309, 10.406], [3.086, 7.785, 12.794], [0.049, 7.833, 8.041], [8.862, 1.709, 13.154], [2.859, 7.511, 6.64], [8.829, 6.39, 12.495], [9.984, 9.557, 6.041], [7.461, 10.054, 12.569], [9.77, 0.587, 6.533], [8.809, 3.626, 21.799], [1.816, 8.877, 21.806], [7.06, 10.291, 22.285], [3.56, 1.231, 23.813], [7.514, 7.726, 19.787], [2.779, 1.702, 17.591], [5.281, 0.911, 19.681], [5.311, 2.378, 23.387], [0.098, 10.205, 20.2], [5.234, 10.3, 18.09], [3.565, 8.922, 23.764], [1.736, 9.255, 19.493], [3.653, 5.001, 20.118], [1.812, 6.155, 21.997], [7.062, 6.482, 23.809], [8.221, 6.031, 17.685], [7.061, 5.041, 22.283], [1.812, 3.627, 21.802], [5.566, 7.104, 17.738], [5.314, 3.624, 21.8], [3.561, 10.29, 22.288], [2.488, 7.739, 18.461], [8.811, 8.875, 21.803], [10.007, 6.91, 14.379], [0.063, 6.481, 23.811], [5.31, 0.904, 21.999], [7.062, 1.232, 23.809], [1.21, 5.286, 18.004], [1.679, 6.859, 16.841], [6.031, 8.612, 15.318], [8.81, 2.378, 23.384], [3.563, 3.673, 23.758], [1.275, 2.702, 18.621], [1.814, 7.626, 23.389], [1.812, 0.905, 21.998], [0.061, 1.233, 23.811], [3.563, 6.48, 23.809], [8.816, 0.828, 18.649], [3.574, 10.086, 20.161], [2.442, 10.132, 13.948], [0.061, 10.292, 22.287], [3.562, 5.041, 22.283], [8.874, 6.353, 19.482], [7.811, 9.158, 17.463], [0.538, 3.707, 16.637], [7.117, 7.526, 16.656], [7.161, 4.986, 20.142], [3.099, 3.905, 16.898], [4.832, 0.298, 14.62], [5.312, 7.627, 23.385], [1.812, 2.378, 23.387], [0.061, 8.923, 23.762], [5.46, 4.07, 19.577], [1.916, 10.376, 17.773], [6.94, 2.069, 11.472], [8.811, 0.902, 21.996], [1.792, 4.307, 19.622], [5.31, 8.875, 21.8], [1.63, 9.121, 12.367], [6.876, 10.192, 20.219], [5.312, 6.153, 21.994], [6.619, 2.404, 19.601], [7.059, 8.924, 23.759], [10.428, 4.905, 20.206], [7.062, 3.675, 23.761], [3.957, 2.424, 19.275], [0.058, 3.674, 23.758], [0.061, 5.042, 22.284], [8.812, 7.627, 23.388], [8.812, 6.154, 21.997], [1.46, 1.929, 16.072], [8.734, 9.511, 19.364], [7.829, 4.353, 16.219], [0.473, 5.522, 15.639], [4.024, 0.965, 12.993], [5.438, 8.311, 19.431], [4.594, 2.865, 12.998], [9.934, 6.352, 10.443], [3.569, 5.222, 13.348], [0.074, 8.784, 13.486], [10.155, 7.898, 19.149], [9.627, 3.293, 15.115], [6.556, 7.532, 11.825], [6.367, 0.285, 16.216], [8.855, 2.64, 19.577], [4.63, 1.962, 16.61], [0.789, 10.24, 15.579], [8.196, 6.421, 15.167], [4.374, 8.89, 14.297], [0.332, 8.071, 16.023], [9.373, 0.531, 15.416], [9.326, 3.613, 17.675]]}, "structure_after_r2SCAN": {"cell_angstrom": [10.5, 10.5, 29.0], "elements": "O O O O O O Si O Si Si Si O O O O O Si Si Si O O O O O O Si Si Si O O O Si O O O O Si O O O O Si O O O O Si Si O O Si Si O O Si O O O O O Si Si Si Si O O O Si O O O Si O O Hf O O Hf Hf Hf O O O Hf O O O O Hf O O O Hf O O Hf O O O O Hf O Hf O O Hf O O O O O O Hf Hf Hf O Hf Hf O O O Hf Hf O Hf O O O Hf O Hf O O O O O O O O Hf Hf O O Hf Y O Sc Y O Y O O O O O Y Y O Y O Sc O O O", "tags": "01000110010010111010110110011101111010000110111101110000110000011010101022221112112112212212212122211122122221112211111112221112121121212122221111111111111111111111", "positions_angstrom": [[2.609, 7.785, 8.224], [7.923, 4.689, 10.835], [5.663, 5.964, 8.441], [4.306, 8.141, 6.276], [8.296, 1.01, 6.112], [6.052, 5.386, 12.268], [8.109, 0.97, 11.869], [8.242, 5.737, 7.436], [5.286, 4.387, 8.375], [8.662, 2.078, 14.473], [10.488, 8.053, 6.39], [6.395, 3.799, 7.365], [5.467, 4.458, 17.066], [2.153, 3.563, 5.656], [5.699, 3.663, 9.763], [0.904, 8.272, 10.376], [6.298, 9.343, 11.696], [8.825, 5.439, 5.95], [1.369, 8.603, 8.868], [3.838, 4.085, 7.713], [4.29, 0.987, 9.848], [1.144, 4.812, 10.029], [0.274, 1.742, 5.946], [8.202, 2.647, 9.187], [5.129, 4.741, 14.613], [6.728, 1.001, 6.443], [0.624, 3.317, 6.19], [4.278, 4.203, 15.935], [7.81, 6.833, 9.736], [9.014, 0.501, 10.604], [6.477, 1.127, 8.07], [5.588, 0.301, 9.171], [7.102, 2.394, 14.868], [6.521, 10.042, 10.226], [4.853, 9.853, 12.223], [6.797, 8.0, 7.46], [1.098, 3.412, 9.269], [1.538, 8.068, 5.872], [9.853, 0.628, 8.14], [2.889, 5.972, 6.2], [6.051, 10.086, 6.019], [2.526, 6.708, 13.098], [1.907, 10.172, 8.852], [4.785, 4.361, 5.296], [2.213, 0.563, 11.285], [2.35, 2.363, 9.187], [2.651, 0.877, 9.744], [9.374, 1.54, 9.415], [9.567, 6.902, 5.652], [0.055, 2.429, 10.025], [4.807, 4.613, 12.97], [7.281, 6.257, 11.482], [9.976, 4.324, 5.62], [4.895, 9.647, 8.34], [7.15, 6.618, 8.253], [6.222, 2.207, 5.459], [2.829, 7.223, 14.641], [0.947, 6.625, 12.631], [7.487, 4.775, 5.187], [0.604, 3.731, 7.744], [3.409, 4.463, 6.179], [5.507, 8.925, 7.022], [6.265, 3.812, 5.745], [7.217, 3.33, 10.314], [2.998, 8.085, 12.341], [0.049, 7.833, 8.041], [9.077, 1.691, 12.926], [2.859, 7.511, 6.64], [8.756, 6.565, 12.227], [9.984, 9.557, 6.041], [7.422, 10.183, 12.565], [9.77, 0.587, 6.533], [8.354, 3.819, 21.282], [1.362, 9.07, 21.289], [6.605, 10.484, 21.768], [3.105, 1.424, 23.296], [7.058, 7.949, 19.196], [2.52, 1.78, 17.064], [4.868, 1.134, 19.201], [4.856, 2.571, 22.87], [-0.343, 10.475, 19.675], [4.793, 10.705, 17.492], [3.11, 9.116, 23.248], [1.242, 9.349, 18.985], [3.214, 5.198, 19.61], [1.358, 6.348, 21.48], [6.608, 6.675, 23.292], [7.837, 6.148, 17.275], [6.606, 5.234, 21.766], [1.357, 3.821, 21.285], [5.132, 7.414, 17.157], [4.86, 3.817, 21.283], [3.106, 10.483, 21.771], [2.281, 7.877, 18.075], [8.356, 9.068, 21.286], [9.855, 7.088, 14.088], [-0.392, 6.675, 23.294], [4.855, 1.097, 21.482], [6.607, 1.426, 23.292], [0.762, 5.508, 17.562], [1.743, 6.821, 16.386], [5.954, 8.836, 14.852], [8.356, 2.572, 22.867], [3.108, 3.866, 23.242], [1.085, 2.934, 18.03], [1.359, 7.82, 22.872], [1.357, 1.098, 21.481], [-0.394, 1.426, 23.294], [3.108, 6.673, 23.292], [8.2, 1.035, 18.158], [3.142, 10.293, 19.635], [2.267, 10.252, 13.78], [-0.393, 10.485, 21.77], [3.107, 5.234, 21.766], [8.443, 6.563, 19.052], [7.612, 9.313, 16.972], [0.231, 3.892, 16.181], [6.836, 7.691, 16.236], [6.72, 5.213, 19.648], [2.902, 4.948, 16.266], [4.614, 0.509, 14.49], [4.858, 7.82, 22.868], [1.357, 2.571, 22.87], [-0.394, 9.116, 23.245], [5.036, 4.28, 19.043], [1.526, 10.486, 17.294], [7.033, 2.116, 11.396], [8.357, 1.095, 21.48], [1.362, 4.512, 19.14], [4.855, 9.069, 21.283], [1.45, 9.336, 12.18], [6.407, 10.365, 19.701], [4.858, 6.346, 21.477], [6.195, 2.636, 19.17], [6.604, 9.117, 23.242], [9.967, 5.059, 19.708], [6.607, 3.868, 23.244], [3.614, 2.652, 18.697], [-0.396, 3.868, 23.241], [-0.394, 5.236, 21.767], [8.357, 7.82, 22.871], [8.358, 6.347, 21.48], [1.238, 2.186, 15.601], [8.296, 9.726, 18.907], [7.513, 4.551, 15.716], [0.398, 5.632, 15.071], [3.931, 1.198, 12.836], [4.866, 8.526, 18.884], [4.495, 3.078, 12.638], [10.234, 6.282, 10.614], [3.414, 5.438, 12.711], [-0.149, 9.038, 13.295], [9.8, 8.102, 18.795], [9.349, 3.542, 14.687], [6.501, 7.755, 11.71], [6.374, 0.447, 15.823], [8.407, 2.859, 19.087], [4.005, 2.616, 15.94], [0.463, 10.288, 15.224], [8.04, 6.632, 14.82], [4.177, 9.084, 14.04], [0.298, 8.111, 15.702], [9.068, 0.788, 15.347], [8.992, 3.747, 17.2]]}, "run_times": ["melt and quench of 2 cells with the learned potential PET-MAD, 64 runs (164 atoms): 2,374 to 6,176 s each on 4 vCPUs (AMD EPYC, Intel Xeon).", "r²SCAN relaxation, 128 runs (164 atoms): 116 to 1,543 s each on 16 vCPUs (AMD EPYC, Intel Xeon).", "HSE06 single point, 4 runs (164 atoms): 417 to 856 s each on 16 vCPUs (AMD EPYC, Intel Xeon)."]}